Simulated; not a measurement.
{"formula": "Na2MnI2Br2", "space_group": "Cmmm", "property": "band gap", "method": {"name": "HSE06, without phonons or spin–orbit coupling, but for the values that name the coupling", "program": "dft", "known_error": "We have no test on such magnets, and in our tests on 44 magnetic insulators of 3d metals HSE06 missed the measured gap by 0.7 eV on average."}, "notes": ["Whether the gap is direct is judged in the zone of the magnetic cell, which is twice as large as the crystal's primitive cell and folds its bands.", "Excitations within a partly filled d shell can absorb light far below this gap.", "That is with the moments along c, and is only an estimate, since a magnet's band edges may be other states in the two methods.", "The remaining notes are on the crystal's structure and ground state.", "r²SCAN+U+rVV10 can choose the wrong magnetic order, or give one to a crystal that really has none."], "values": {"band_gap_eV": 3.71, "gap_type": "direct", "least_direct_gap_eV": 3.71, "band_gap_with_spin_orbit_eV": 3.65, "sizes_of_the_largest_moments_within_atomic_spheres_μB": {"Mn": 4.59}}, "structure": {"cell": {"a": 8.259, "b": 12.515, "c": 4.134}, "sites": [["Na", "4e", 0.25, 0.25, 0], ["Mn", "2c", 0.5, 0, 0.5], ["I", "4g", 0.2504, 0, 0], ["Br", "4j", 0, 0.2801, 0.5]], "relaxed_in": "r²SCAN+U+rVV10 (U = 1.7 eV on Mn)", "starting_structure": "a calculated one, made by putting other elements into a structure from the Materials Project or the Crystallography Open Database and relaxing it with the learned potential PET-OMat"}, "ground_state": {"method": "r²SCAN+U+rVV10", "program": "dft", "energy_above_hull_meV_per_atom": 14, "band_gap_eV": 3.19, "band_gap_with_spin_orbit_eV": 3.12, "magnetic_order": "antiferromagnetic"}, "notes_on_the_results": {"notes": ["The gap with spin–orbit coupling is HSE06's, less the 0.06 eV that the coupling takes from the gap in r²SCAN+U+rVV10 on this structure."]}, "run_times": {"this_property": ["HSE06 single point with band energies (14 atoms, 18 k-points, bands at 8 k-points, spin-polarised): 84 s on 16 vCPUs (Intel Xeon)."]}}